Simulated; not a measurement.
{"formula": "Ca2Zn6Ga", "space_group": "P-3m1", "property": "optical response and colour of a metal", "method": {"name": "r²SCAN", "program": "dft", "known_error": "In our tests on 21 metals, its reflectance near 633 nm missed the measured one by 4 percentage points in the median, but by 19 to 28 in copper, TiN and AuAl₂, and in an earlier test by 38 in VN."}, "notes": ["The spectrum is that of independent particles, without local fields or spin–orbit coupling. The free electrons' damping isn't calculated, but taken as 0.1 eV. The transitions between bands are smeared by 0.1 eV, and their lifetimes, which would smooth peaks and dips, are left out.", "A reflectance is a flat surface's at normal incidence, and the colour is that of its mirror reflection in daylight. They and ε are means over polarisations. The film is free-standing and has that mean ε, and the sunlight is AM1.5G. The sphere is far smaller than the wavelength, and a value for a range is a mean over photon energy.", "The lowest plasmon is taken as the first energy at which ε₁ rises through zero with an ε₂ under 2, or under 5 if that zero is sharp. The strongest peak of energy loss can lie far higher. Over 8 eV ε₁ often grazes zero, so the plasmon can be many eV wide, and another zero could have counted. Its energy hasn't been tested against measurement."], "values": {"unscreened_plasma_energy_of_free_electrons_eV": 5.29, "least_unscreened_plasma_energy_over_polarisations_eV": 5.15, "polarisation_of_plasmon_and_onset": "none, as they are those of the mean ε", "lowest_plasmon_eV": 12.38, "interband_onset_eV": null, "reflectance_percent": {"450 nm": 66, "550 nm": 70, "633 nm": 77, "650 nm": 78}, "permittivity_at_633_nm": {"ε1": -19, "ε2": 16}, "interband_ε2": {"0.5 eV": 89, "0.75 eV": 74, "1 eV": 53, "1.25 eV": 47, "1.5 eV": 34, "2 eV": 15, "3 eV": 10, "5 eV": 4.6}, "plasmonic_quality_−ε1/ε2_at_633_nm": 1.2, "colour_CIELAB": {"L*": 87, "a*": 3, "b*": 4, "C*": 5}, "sunlight_absorbed_by_an_opaque_piece_percent": 25, "daylight_through_a_10_nm_film_percent": 25, "width_of_hyperbolic_range_eV": 0.0, "absorption_of_a_small_sphere_in_water_um2_per_um3": {"400 to 700 nm": 15, "700 to 1350 nm": 2.6}, "mean_interband_ε2_from_800_to_2500_nm": 58}, "structure": {"cell": {"a": 5.606, "c": 6.048}, "sites": [["Ca", "2d", "1/3", "2/3", 0.1348], ["Zn", "6i", 0.1762, 0.8238, 0.6563], ["Ga", "1a", 0, 0, 0]], "relaxed_in": "r²SCAN", "starting_structure": "a calculated one from the Alexandria database"}, "ground_state": {"method": "r²SCAN", "program": "dft", "energy_above_hull_meV_per_atom": 63, "magnetic_order": "none"}, "notes_on_the_results": {"notes": ["The free electrons' plasma energy is 5.29 eV (5.1 across c and 5.6 along c). With the transitions between bands, the lowest plasmon lies at 12.38 eV, where the mean ε₁ rises through zero and ε₂, with the free electrons' part, is 0.51.", "The mean ε₂ of the transitions between bands is already over 1 at 0.3 eV, the lowest energy that is looked at, so no onset is given. A clear window, in which it stays under 1 just above the plasmon, is looked for only where the plasmon lies under 5 eV.", "The absorption of a small sphere of it in water has no strong, clear peak between 0.5 and 5 eV, but rises to 118 μm² per μm³ by 5 eV. The sphere's plasmon needs ε₁ near −3.5 and a small ε₂."]}, "run_times": {"this_property": ["r²SCAN single point with independent-particle optics (9 atoms, 448 k-points, 113 bands, k·p interpolation between the k-points): 1.8 min on 4 vCPUs (Intel Xeon)."]}}